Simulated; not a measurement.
{"formula": "Y4Pt", "space_group": "I-42d", "property": "a calculation that gave no result", "of": {"calculation": "magnetocrystalline anisotropy", "settings": {"functional": "r2SCAN", "self-consistent": false}}, "method": {"name": "magnetocrystalline anisotropy, for the crystal as relaxed in r²SCAN", "program": "dft"}, "caution": "The crystal's structure or ground state is in some doubt; see the notes after the results.", "structure": {"cell": {"a": 8.689, "c": 8.12}, "sites": [["Y", "16e", 0.0139, 0.1968, 0.3357], ["Pt", "4a", 0, 0, 0]], "relaxed_in": "r²SCAN", "starting_structure": "a calculated one from the Alexandria database"}, "ground_state": {"method": "r²SCAN", "program": "dft", "energy_above_hull_meV_per_atom": 82, "magnetic_order": "ferromagnetic", "kind_of_order_is_decided_in_this_method": false}, "notes_on_the_results": {"notes": ["The anisotropy is not settled, since the spins' response to spin–orbit coupling could not be solved.", "The remaining notes are on the crystal's structure and ground state.", "The magnetic order is undecided, since a rougher run with opposed spins, which are slight within the atomic spheres, ended near or below parallel spins and wasn't followed up. DFT often gives a metal weak moments that the real one lacks, so this one's may not be real."]}, "run_times": {"this_calculation": ["r²SCAN single point with force-theorem magnetic anisotropy, stopped by an error, 2 runs (10 atoms, 5×5×5 k-mesh, spin-polarised): 1.8 min each on 16 vCPUs (Intel Xeon)."]}}